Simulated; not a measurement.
{"step": "CCCHO* → CHCC* + O*", "face": "Cu(111)", "about": "Part of a network of reactions for the thermal atomic layer deposition of Cu on itself. The slab was cut from the crystal at rev-vdW-DF2's lattice (a = 3.608 Å), and is 6.2 Å thick, with its lowest 50% of atoms held. In rev-vdW-DF2's tests of this slab with Cl, CO and an adatom, a finer k-mesh than the energies' moved an energy of adsorption by up to 0.02 eV (1.4%), a wider cell (where the site was the same) by 0.03 eV (2.2%), and more held layers by 0.04 eV (3.0%), where the percentages are of those energies' mean size.", "method": "Plane-wave PAW DFT in our DFT code. rev-vdW-DF2 made the structures and vibrations, from starts that learned potentials proposed, and r²SCAN+rVV10, optB88-vdW and RPBE are single points on those structures. optB88-vdW is close kin to rev-vdW-DF2, so their agreement shows little, and RPBE has no dispersion, so it binds large fragments too weakly. A star marks what is adsorbed. Each fragment is alone in its cell on a clean face, where a film that grows is crowded and rough. Energies are electronic, with no zero-point energy unless they say so. The slab is Cu64, with its lowest 32 atoms held, in a cell of 0.90 nm² by 22.5 Å, with a dipole correction. Its k-mesh is 2×2 shifted for structures and 4×4 shifted for energies, which are extrapolated from a Gaussian smearing of 0.2 eV. Each energy had a search for lower electronic states. rev-vdW-DF2's also tested for a magnet, and the other methods have spin only where it found one. Wavenumbers are with the slab held still, so by the reduced mass the stretch of a bond to one of its atoms is too low, by up to about half where that atom is much the lighter. Reactants and products are each at their lowest found, and apart, from runs that aren't among those timed here. Atoms count as bonded within 1.22 times the sum of their covalent radii plus 0.1 Å, and hollows of different stacking aren't told apart.", "search": "The learned potential PET-MAD began 18 scans and 40 guesses with the bonds half made, and refined the lowest, which it also tried at 24 other places. Another learned potential climbed from 32 copies of the lowest tops. DFT tried 3 of the lowest paths, and a lower one may exist. Moves between sites and conformers are taken to be faster than the step. One calculator jumped between all these structures, which is the likely cause of any warning on its trajectory's energy.", "known_errors": ["Against 15 barriers of small molecules on Ru, Rh, Ir and NiAl, derived from measurements (three are those of functionals that match molecular beams, one of them RPBE), the mean absolute error was 0.41 eV (46% of the mean size) in rev-vdW-DF2, 0.50 (55%) in r²SCAN+rVV10, 0.35 (39%) in optB88-vdW and 0.16 (18%) in RPBE. On average rev-vdW-DF2 put the 7 from the gas 0.56 eV (77%) too low, the 5 splittings on the surface 0.29 eV (31%) too low and the 3 recombinations 0.28 eV (22%) too high. In rev-vdW-DF2, 29 differences between them of over 0.2 eV (0.87 on average) were 58% off, and 86% had the right sign. So rev-vdW-DF2 missed our pass mark (0.2 eV and 25%, with differences under 50% off and 85% right in sign). RPBE met it. Trends between faces are barely tested. No measured case had a halogen, a precursor or a large ligand, or was on Mo or a silicide.", "A random 162 steps were searched again on PET-MAD alone, about three times as hard and from another seed. In rev-vdW-DF2 its top was over 0.1 eV lower (about 14% of a typical barrier) in 24, and that much higher in 11. Only 10 of the lower ones were converged saddles that lead to the products, and those were at most 0.5 eV lower.", "As a test of the program alone, VASP made r²SCAN+rVV10 single points on the same structures for 1099 steps of smaller fragments without spin. Its barriers differed from our DFT code's by a mean 0.004 eV (0.6% of their mean size), and by at most 0.03."], "outcome": "The top is a saddle that was converged on DFT's forces, with a negative curvature along its mode. DFT relaxations from its two sides gave the structures before and after it. Those could stop at 0.05 eV/Å, so either may be a shelf and no true minimum.", "top_above_the_reactants_eV": {"rev-vdW-DF2": 1.57, "r²SCAN+rVV10": 1.43, "optB88-vdW": 1.61, "RPBE": 1.86, "range": "0.43 eV, 27% of their mean size (0.18 eV without RPBE)"}, "reaction_energy_eV": {"rev-vdW-DF2": 0.74, "r²SCAN+rVV10": 0.45, "optB88-vdW": 0.79, "RPBE": 1.04, "range": "0.59 eV, 78% of their mean size (0.34 eV without RPBE)", "signs": "agree"}, "rates": {"about": "By transition-state theory, at kT/h over the highest in free energy of the top and the two sides, with no tunnelling, diffusion or count of equivalent paths. Where two fragments meet, a constant is per site, and is to be multiplied by both coverages. The adsorbate's atoms vibrate harmonically on a rigid slab, with imaginary modes and those under 50 cm⁻¹ raised to that, which understates the entropy of what is loosely bound.", "°C": [200, 300, 400], "forward": {"rev-vdW-DF2_zero_point_change_to_the_top_eV": -0.07, "rev-vdW-DF2_prefactor_over_the_top_at_300_°C_per_s": "4.4e+11", "log10_rate_constant_per_s": {"rev-vdW-DF2": [-4.4, -1.6, 0.4], "r²SCAN+rVV10": [-2.9, -0.4, 1.4], "optB88-vdW": [-4.8, -1.9, 0.1], "RPBE": [-7.5, -4.1, -1.8], "range": [4.6, 3.7, 3.2], "range_without_RPBE": [1.9, 1.5, 1.3]}}, "backward": {"rev-vdW-DF2_zero_point_change_to_the_top_eV": -0.02, "rev-vdW-DF2_prefactor_over_the_top_at_300_°C_per_s": "8.1e+12", "log10_rate_constant_per_s": {"rev-vdW-DF2": [4.1, 5.7, 6.8], "r²SCAN+rVV10": [2.6, 4.4, 5.7], "optB88-vdW": [4.3, 5.8, 6.9], "RPBE": [4.3, 5.8, 6.9], "range": [1.7, 1.4, 1.2], "range_without_RPBE": [1.7, 1.4, 1.2]}}}, "in_rev-vdW-DF2": {"apart": {"CCCHO*": "C to 3 Cu; O to 1 Cu", "CHCC*": "C to 3 Cu; C to 1 Cu; C to 2 Cu", "O*": "O to 3 Cu"}, "along_the_path": {"before": {"eV_against_the_top_on_the_structures_mesh": -1.62, "parting_C3–O5_Å": 1.27, "bonded": "C to 3 Cu; C to 1 Cu; O to 1 Cu"}, "top": {"eV_against_the_top_on_the_structures_mesh": 0.0, "parting_C3–O5_Å": 2.08, "bonded": "C to 3 Cu; C to 2 Cu; C to 1 Cu; O to 3 Cu"}, "after": {"eV_against_the_top_on_the_structures_mesh": -0.47, "parting_C3–O5_Å": 3.2, "bonded": "C to 3 Cu; C to 1 Cu; C to 2 Cu; O to 3 Cu"}}, "at_the_top": {"bonds_to_the_slab_Å": {"C1–Cu(s)": [1.89, 2.06, 2.13], "C2–Cu(s)": [2.28, 2.36], "C3–Cu(s)": [1.97], "O5–Cu(s)": [1.9, 1.96, 2.01]}, "own_bonds_Å": {"C1–C2": 1.31, "C2–C3": 1.34, "C3–H4": 1.08}, "bader_charge_e": -1.47, "bader_charges_e": {"C1": -0.34, "C2": -0.35, "C3": -0.03, "H4": 0.13, "O5": -0.88}, "work_function_eV": {"clean": 5.02, "with_it": 4.94}, "d_band_centre_of_the_bonded_atoms_when_clean_eV": -2.44, "largest_move_of_a_slab_atom_Å": 0.19, "wavenumbers_cm-1": "261i 184 213 277 304 336 367 393 426 480 646 905 1129 1688 3163", "structure_Å": "C1 0.00 0.00 1.38; C2 1.00 0.71 1.83; C3 2.06 1.53 1.96; H4 2.52 1.97 2.84; O5 3.84 0.74 1.26; Cu(s) -1.29 -0.65 0.16; Cu(s) 1.32 -0.74 -0.01; Cu(s) -0.02 1.64 0.02; Cu(s) 2.58 1.77 0.08; Cu(s) 3.84 -0.72 0.05; Cu(s) 5.17 1.61 0.11"}}, "run_times": ["a search for a fragment's poses with the learned potential PET-MAD (69 atoms): 637 s on 16 vCPUs (Intel Xeon).", "a search for a step's saddles with the learned potential PET-MAD (69 atoms): 1,015 s on 16 vCPUs (AMD EPYC).", "rev-vdW-DF2 search for a saddle and its ends in our DFT code, with the learned potential PET-MAD choosing the steps (69 atoms): 777 s on 16 vCPUs (AMD EPYC).", "rev-vdW-DF2 relaxation of a slab in our DFT code (64 atoms): 33 s on 16 vCPUs (AMD EPYC).", "rev-vdW-DF2 single point on a slab in our DFT code, with a search for lower electronic states, 3 runs (64 to 69 atoms): 61 to 1,057 s each on 16 vCPUs (AMD EPYC, Intel Xeon).", "r²SCAN+rVV10 single point on a slab in our DFT code, with a search for lower electronic states, 2 runs (64 to 69 atoms): 156 to 345 s each on 16 vCPUs (AMD EPYC, Intel Xeon).", "optB88-vdW single point on a slab in our DFT code, with a search for lower electronic states, 2 runs (64 to 69 atoms): 51 to 74 s each on 16 vCPUs (AMD EPYC).", "RPBE single point on a slab in our DFT code, with a search for lower electronic states, 2 runs (64 to 69 atoms): 42 to 46 s each on 16 vCPUs (AMD EPYC).", "searches for saddles and their ends with a learned potential, and not DFT (69 atoms): 18 s on one shared H100.", "rev-vdW-DF2 force constants of an adsorbate by finite differences in our DFT code (69 atoms): 1,163 s on 16 vCPUs (Intel Xeon)."]}